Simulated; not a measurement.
{"material": "amorphous Si₅₈B₄₂ oxide", "family": "silicate glasses and oxynitrides", "design": {"base": "Si", "second": "B", "second_percent": 42, "third": null, "third_percent": 0, "fourth": null, "fourth_percent": 0, "nitrogen": 0}, "nominal_atomic_percent": {"B": 15.05, "O": 64.16, "Si": 20.79}, "method": "The learned potential PET-MAD-S 1.6 cooled 6 melts of about 101 atoms (starting temperature 4400 to 4500 K) at 120 K/ps, with its pressure corrected to DFT's, to 45% of their starting temperature, and then to 300 K in a few ps. r²SCAN+rVV10 then relaxed each glass's atoms and volume at 0 K. Springs kept the hot anions from pairing. So fast a quench leaves more disorder than a real glass has, and the composition may really crystallise or unmix. VASP then calculated the cells in r²SCAN+rVV10 at one k-point, without spin. A cell counts as relaxed if no force is over 0.15 eV/Å. A learned potential proposes how the ions follow a strain or a field, and directions in which it slides are pinned. That can leave one cell's modulus a fifth too high. The moduli are Voigt's averages, an upper bound. Neighbours are counted within 1.32 times the cation's usual distance to its three nearest anions, and their means are over the cations. The mean bond length averages each kind of bond's median. The formation energy is from the elements' crystals and molecules, whose runs had their own cutoff and k-meshes, with no correction. The electrons' responses are plain r²SCAN's. The spectrum is of independent electrons on a finer mesh, with the empty bands raised by HSE06's shift. Tauc's line is fitted where α is 30,000 to 200,000 per cm, and no gap is given where it ends well below the cells' lowest transitions. The index is at 633 nm, from ε∞ in a finite field, with that spectrum's dispersion.", "check_against_measurements": {"summary": "Against measurements on dense films and bulk glasses of oxides and oxynitrides, this method's mean error, and its root-mean-square error in a change, were: density 1% low and 5% (45 cases); Young's modulus 18% low and 21% (29 cases); index 1% high and 3% (34 cases); dielectric constant κ 3% low and 37% (76 cases); Tauc gap 13% low and 23% (31 cases, and 1 with no value). Over amorphous materials of all sorts, they were 1% high and 2% for 50 bond lengths, and 1% high and 13% for 53 coordination numbers. No formation energy or thermal conductivity was compared.", "properties": {"density": {"bar": "met", "least_change_taken_as_resolved": "12%"}, "Young's modulus": {"bar": "missed, with an error in a change of 21% (23% among films), against a bar of 11% and 64% for predicting no change", "least_change_taken_as_resolved": "26%"}, "refractive index": {"bar": "missed, with an error in a change of 4.1% among films, against a bar of 3.5% and 19% for predicting no change", "least_change_taken_as_resolved": "7%"}, "dielectric constant κ": {"bar": "missed, with an error in a change of 37% (45% among films), against a bar of 15% and 90% for predicting no change", "least_change_taken_as_resolved": "57%"}, "Tauc gap": {"bar": "missed, with an error in a change of 23%, against a bar of 9% and 39% for predicting no change", "least_change_taken_as_resolved": "26%"}, "mean bond length": {"bar": "missed, with an error in a change of 2.7% among films, against a bar of 2% and 22% for predicting no change", "least_change_taken_as_resolved": "4%"}, "mean coordination number": {"bar": "missed, with an error in a change of 13% (15% among films), against a bar of 10% and 69% for predicting no change", "least_change_taken_as_resolved": "17%"}}}, "density_g_per_cm3": {"mean": 2.081, "standard_error": 0.047, "cells": 6}, "youngs_modulus_gpa": {"mean": 43.581, "standard_error": 2.613, "cells": 6}, "refractive_index": {"mean": 1.476, "standard_error": 0.002, "cells": 4}, "static_dielectric_constant": {"mean": 3.722, "standard_error": 0.032, "cells": 4}, "tauc_gap_ev": {"mean": 8.329, "standard_error": 0.077, "cells": 4}, "mean_coordination": {"mean": 3.578, "standard_error": 0.007, "cells": 6}, "mean_bond_length_angstrom": {"mean": 1.53, "standard_error": 0.002, "cells": 6}, "formation_energy_ev_per_atom": {"mean": -2.8, "standard_error": 0.007, "cells": 6}, "reuss_lower_bound_on_youngs_modulus_gpa": 33.052, "neighbours": {"B": {"O": {"number": 3.0, "median_distance_angstrom": 1.368}}, "O": {"B": {"number": 0.708, "median_distance_angstrom": 1.368}, "Si": {"number": 1.292, "median_distance_angstrom": 1.618}}, "Si": {"O": {"number": 4.0, "median_distance_angstrom": 1.618}}}, "spectrum": {"note": "Near and below the gap it includes the defect states that so fast a quench leaves.", "photon_energy_ev": [7.3, 7.8, 8.3, 8.8, 9.3, 9.8, 10.3, 10.8, 11.3], "epsilon_2": [0.0, 0.003, 0.024, 0.141, 0.537, 1.106, 1.435, 1.614, 1.736]}, "notes_on_the_results": {"remarks": ["HSE06's highest filled and lowest empty levels at Γ, which may be a defect's, lie 7.60, 7.41, 7.26, 7.38 eV apart in the cells. It puts the six levels on each side of the gap 1.17 eV further apart, on average, than r²SCAN does.", "Tauc's line is fitted to the cells' mean r²SCAN spectrum of independent electrons, raised by that much, where α is 30,000 to 200,000 cm⁻¹. α first reaches 10,000 cm⁻¹ at 8.45 eV and 100,000 cm⁻¹ at 9.20 eV.", "The cells' own indices are 1.477, 1.479, 1.470, 1.477, and those cells' mean density is 2.152 g/cm³."]}, "run_times": ["melt and quench on the learned potential PET-MAD-S 1.6, 6 runs (98 to 103 atoms): 3,128 to 8,775 s each on 4 vCPUs (AMD EPYC, Intel Xeon).", "r²SCAN+rVV10 relaxation in VASP, 6 runs (98 to 103 atoms): 278 to 1,478 s each on 16 vCPUs (AMD EPYC, Intel Xeon).", "r²SCAN response to a field in VASP, 4 runs (98 to 103 atoms): 693 to 1,328 s each on 16 vCPUs (AMD EPYC, Intel Xeon).", "r²SCAN response to a field in VASP (again, by damped steps, as the Born charges had missed their sum rule), 3 runs (98 to 103 atoms): 1,365 to 3,135 s each on 16 vCPUs (AMD EPYC).", "r²SCAN+rVV10 force constants in VASP, 4 runs (98 to 103 atoms): 321 to 475 s each on 16 vCPUs (AMD EPYC, Intel Xeon).", "r²SCAN+rVV10 elastic constants in VASP, 6 runs (98 to 103 atoms): 625 to 2,068 s each on 16 vCPUs (AMD EPYC, Intel Xeon).", "HSE06 levels in VASP, 4 runs (98 to 103 atoms): 84 to 130 s each on 16 vCPUs (AMD EPYC).", "r²SCAN optical spectrum in VASP, 4 runs (98 to 103 atoms): 345 to 433 s each on 16 vCPUs (AMD EPYC, Intel Xeon)."]}